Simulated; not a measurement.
{"formula": "Rb2CaNiBr6", "space_group": "Fm-3m", "property": "band gap", "method": {"name": "HSE06, without phonons or spin–orbit coupling", "program": "dft", "known_error": "In our tests on 44 magnetic insulators of 3d metals, HSE06 missed the measured gap, mostly an edge of absorption, by 0.7 eV on average, and was usually too wide."}, "notes": ["Whether the gap is direct is judged in the zone of the magnetic cell, which is twice as large as the crystal's primitive cell and folds its bands.", "Excitations within a partly filled d shell can absorb light far below this gap.", "The remaining notes are on the crystal's structure and ground state.", "r²SCAN+U+rVV10 can choose the wrong magnetic order, or give one to a crystal that really has none."], "values": {"band_gap_eV": 3.45, "gap_type": "indirect", "least_direct_gap_eV": 3.49, "sizes_of_the_largest_moments_within_atomic_spheres_μB": {"Ni": 1.67}}, "structure": {"cell": {"a": 10.741}, "sites": [["Rb", "8c", 0.25, 0.25, 0.25], ["Ca", "4a", 0, 0, 0], ["Ni", "4b", 0.5, 0.5, 0.5], ["Br", "24e", 0.2623, 0, 0]], "relaxed_in": "r²SCAN+U+rVV10 (U = 2.4 eV on Ni)", "starting_structure": "a calculated one from the Alexandria database"}, "ground_state": {"method": "r²SCAN+U+rVV10", "program": "dft", "energy_above_hull_meV_per_atom": 46, "band_gap_eV": 2.54, "magnetic_order": "antiferromagnetic"}, "run_times": {"this_property": ["HSE06 single point with band energies (20 atoms, 16 k-points, bands at 3 k-points, spin-polarised): 88 s on 16 vCPUs (Intel Xeon)."]}}